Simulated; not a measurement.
{"formula": "AgScZrSe4", "space_group": "Imma", "property": "lattice thermal conductivity", "of": {"temperature_K": 600}, "method": {"name": "the phonons' Boltzmann equation with three-phonon, four-phonon and isotope scattering, and wave-like tunnelling between branches, on forces from r²SCAN+rVV10", "program": "The DFT code, phono3py 4.13 and FourPhonon 1.3, with our own scripts for the force constants", "known_error": "In our tests near 300 K, some in PBEsol, crystals that were too anharmonic for this method or had imaginary modes came out at 0.3 to 4 times the measured value."}, "notes": ["The crystal is taken as perfectly ordered, and any mixing of its elements on one kind of site, as in a solid solution, would usually lower the conductivity, and greatly if their masses differ widely.", "An element's sites are numbered in the order in which the structure lists them.", "Wavevectors q are in the reciprocal axes of the conventional cell.", "The remaining notes are on the crystal's structure and ground state.", "r²SCAN+rVV10 puts Cu's and Ag's filled d levels too high, so such a compound's gap is typically 0.6 to 1.1 eV too narrow, and can close."], "caution": "Some of these results are doubtful; see the notes after them.", "structure": {"cell": {"a": 7.889, "b": 7.914, "c": 11.181}, "sites": [["Ag", "4e", 0, 0.25, 0.6204], ["Sc", "4a", 0, 0, 0], ["Zr", "4c", 0.25, 0.25, 0.25], ["Se", "8h", 0, 0.0162, 0.2434], ["Se", "8i", 0.2318, 0.25, 0.0106]], "relaxed_in": "r²SCAN+rVV10", "starting_structure": "a calculated one from the Alexandria database"}, "values": {"conductivity_W_per_m_K": null}, "ground_state": {"method": "r²SCAN+rVV10", "program": "dft", "energy_above_hull_meV_per_atom": 6, "magnetic_order": "none"}, "notes_on_the_results": {"notes": ["The conductivity isn't settled, since in displacements as large as thermal motion's at 600 K the cubic forces are 30.6% of the harmonic ones, and we trust force constants of the lattice at rest only up to 30%. Its phonons' widths are on average 6.9% of their frequencies. The fitted force constants give no imaginary phonon.", "The solution itself came to 1.02 W/(m K), as a mean over directions. That and the figures below may be far off, and count as no values. In our tests, crystals that were too anharmonic mostly came out at 0.4 to 0.9 times their measured conductivities, but CuI at 4 times. The force constants were fitted to the forces in 100 randomly displaced supercells, with Born charges found by perturbation theory with r²SCAN.", "By direction, the solution came to 1.06 W/(m K) along a, 1.04 along b and 0.95 along c.", "The heat capacity is 1.64 MJ/(m³ K). In displacements as large as classical thermal motion's, the cubic forces are 31% of the harmonic ones. The strongest bonds set that figure, which says little of a loosely held atom. Over all the modes, most of which carry little heat, the phonons' widths are on average 6.9% of their frequencies. Four-phonon collisions make 19% of the scattering of those that carry the heat.", "Half of the heat is carried by phonons below 30 cm⁻¹, and nine tenths below 137, in a spectrum that reaches 287. Half is carried by free paths of over 17 nm, in modes that hold 0.49% of the heat capacity. Half is carried by phonons that are faster than 1.8 km/s, and half by those that live longer than 7.9 ps. These medians follow whichever modes still carry the heat, so more scattering can raise them.", "By frequency, in steps of 25 cm⁻¹ from zero, the shares of the heat are 41, 31, 6, 8, 3, 2, 1, 1 and 2%, with 4% above 225. By branch, counted from the lowest at each wavevector, the first 6 carry 21, 31, 21, 1, 2 and 1%, and the other 36 together 23%.", "These are the 8 modes with the largest shares of the heat on this mesh of 490 wavevectors, each with its number of equivalent wavevectors, its frequency, speed and lifetime, and their joint share: branch 3 at q = (0, 1/7, 0), ×2, 25 cm⁻¹, 3.9 km/s, 19 ps, 3.6%; branch 3 at q = (1/7, 0, 0), ×2, 26 cm⁻¹, 4.2 km/s, 17 ps, 3.6%; branch 2 at q = (1/7, 0, 0), ×2, 14 cm⁻¹, 2.2 km/s, 60 ps, 3.5%; branch 2 at q = (0, 1/7, 0), ×2, 13 cm⁻¹, 2.1 km/s, 62 ps, 3.4%; branch 1 at q = (0, 0, 1/5), ×2, 13 cm⁻¹, 2.0 km/s, 59 ps, 2.9%; branch 3 at q = (0, 0, 1/5), ×2, 23 cm⁻¹, 3.9 km/s, 16 ps, 2.9%; branch 2 at q = (0, 0, 1/5), ×2, 13 cm⁻¹, 2.0 km/s, 54 ps, 2.6%; branch 3 at q = (0, 1/7, 1/5), ×4, 36 cm⁻¹, 4.0 km/s, 8.0 ps, 2.6%. The modes nearest Γ also stand for the longer waves that the mesh misses, so their shares, and those of the lowest frequencies, depend on the mesh. The four-phonon rates are sampled at random, so the lifetime and share of a mode that is scattered mostly that way can be far off.", "It would be 18% higher without four-phonon scattering, the same with one isotope of each element, and the same by relaxation times, which treat every collision as resisting the flow. Tunnelling between modes gives 27% of it, or 0.28 W/(m K), which is left out of the shares of the heat above. Our own correction for the longest sound waves, which phono3py's mesh samples poorly, gives 13% of the conductivity. In grains of 100 nm, whose walls scatter every phonon, it is 0.84 W/(m K), or 82% as much. That includes 0.28 W/(m K) of tunnelling, which was calculated again with the walls' scattering added to the modes' widths. Of the heat in those grains, tunnelling aside, half is carried below 36 cm⁻¹ and nine tenths below 166, and the lowest three branches carry 64%. With tunnelling, the conductivity within such a grain is 0.88 W/(m K) along a, 0.87 along b and 0.77 along c. Tunnelling isn't calculated again for the mean values without four-phonon scattering and with one isotope of each element, but is held at 0.28 W/(m K).", "By the fitted force constants, the lowest optical mode at Γ is 52 cm⁻¹, with 48% of its kinetic energy on Zr and 46% on Se (30% on Se1 and 16% on Se2); and the lowest mode of the waves that double the cell, at q = (0, 1/2, 1/2), is 27 cm⁻¹, moving the atoms mostly along a, with 52% of its kinetic energy on Se (34% on Se1 and 18% on Se2), 26% on Zr and 17% on Ag. Under 40 cm⁻¹ the fit can be off by tens of cm⁻¹, and can hide a weak instability. A mode can be low because its atoms are heavy, so these shares needn't show which atom is held most loosely.", "At 600 K its phonons are strongly damped. Heat then also shifts their frequencies, which is left out, and can change the value by a third or more.", "A separate calculation of its harmonic spectrum, by frozen waves, found no imaginary mode at its own wavevectors."]}, "run_times": {"this_property": ["Drawing of randomly displaced supercells: 1 s on 4 vCPUs (Intel Xeon).", "r²SCAN+rVV10 single point, 104 runs: from 22 s (42 atoms, 24 k-points) to 4.2 min (70 atoms, 24 k-points) on 16 vCPUs, summing to 2.6 h.", "r²SCAN DFPT permittivity and Born charges with their ground state (14 atoms, 5×5×5 k-mesh, further k-points of its own for the field's response): 2.1 min on 16 vCPUs (Intel Xeon).", "phono3py and FourPhonon, phonon Boltzmann transport with three-phonon scattering and randomly sampled four-phonon processes, after a fit of force constants to given forces (14 atoms, 490 three-phonon q-points): 4.0 min on 16 vCPUs (AMD EPYC).", "Together these used 43 vCPU-hours."]}}